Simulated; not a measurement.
{"material": "amorphous Ca₃₆B₃₅Al₂₉ oxide", "nominal_atomic_percent": {"Al": 12.5, "B": 15.09, "Ca": 15.52, "O": 56.9}, "how_its_cells_were_made": "The learned potential PET-MAD-S 1.6 cooled 6 melts of about 102 atoms (starting temperature 3400 to 4100 K) at 93 to 110 K/ps, with its pressure corrected to DFT's, to 45% of their starting temperature, and then to 300 K in a few ps. VASP, in r²SCAN+rVV10 without spin, then relaxed each glass's atoms and volume at 0 K. Springs kept the hot anions from pairing. So fast a quench leaves more disorder than a real glass has, and the composition may really crystallise or unmix.", "cell": "Number 6 of 6. One cell's values scatter about the glass's.", "atoms_in_the_cell": {"Al": 12, "B": 16, "Ca": 16, "O": 58}, "structure": {"method": "A learned potential's quench, last relaxed in r²SCAN+rVV10 by our DFT code.", "cubic_cell_side_angstrom": 10.818, "positions_angstrom": {"Al": [[1.21, 8.29, 8.98], [8.91, 1.24, 10.25], [4.95, 4.18, 10.18], [4.62, 9.31, 9.5], [1.96, 5.24, 4.0], [10.08, 6.03, 8.33], [5.38, 1.19, 0.18], [3.15, 8.34, 6.74], [8.21, 9.17, 5.46], [10.0, 0.55, 4.82], [9.79, 10.82, 7.62], [3.36, 6.9, 10.8]], "B": [[8.2, 2.52, 6.08], [8.0, 6.67, 1.87], [1.39, 0.89, 2.99], [7.22, 1.29, 1.6], [2.31, 2.55, 8.67], [4.33, 1.21, 8.51], [7.87, 6.48, 6.25], [5.33, 9.54, 5.19], [3.09, 10.17, 4.48], [3.47, 3.4, 4.15], [10.12, 3.97, 10.53], [0.07, 10.07, 10.11], [2.66, 6.93, 2.49], [7.1, 6.07, 10.45], [1.16, 6.69, 6.51], [7.28, 4.93, 3.55]], "Ca": [[4.89, 6.19, 5.11], [9.93, 3.18, 2.62], [8.18, 8.58, 9.41], [6.71, 0.31, 7.51], [0.37, 3.33, 6.13], [9.99, 6.29, 4.24], [2.21, 3.28, 0.86], [4.6, 3.06, 6.52], [5.55, 7.06, 8.03], [5.0, 4.73, 2.08], [2.7, 10.11, 1.23], [0.12, 6.8, 0.69], [2.67, 5.17, 8.38], [6.39, 1.62, 4.08], [7.51, 4.26, 8.04], [2.08, 0.29, 7.24]], "O": [[2.54, 9.63, 5.59], [9.67, 2.7, 10.75], [4.17, 2.3, 4.41], [1.41, 6.39, 2.59], [1.74, 3.39, 9.52], [1.94, 6.88, 9.79], [0.28, 10.15, 8.7], [3.59, 6.43, 3.33], [5.49, 1.45, 9.17], [1.58, 1.26, 1.72], [3.7, 5.2, 0.17], [9.45, 9.79, 4.46], [0.05, 4.52, 0.72], [4.89, 8.51, 5.97], [9.04, 3.36, 6.68], [10.8, 0.74, 6.41], [6.13, 4.34, 3.98], [8.64, 9.58, 7.15], [4.69, 7.65, 10.07], [9.79, 10.56, 10.69], [4.46, 10.48, 10.79], [4.91, 4.35, 8.46], [6.7, 5.84, 6.48], [1.32, 7.91, 7.18], [8.99, 6.19, 6.97], [4.46, 10.16, 4.28], [2.3, 10.7, 3.46], [5.91, 1.03, 1.95], [1.02, 9.26, 10.66], [3.21, 4.38, 5.16], [7.32, 1.12, 0.19], [8.71, 1.01, 8.55], [7.36, 6.38, 9.17], [9.24, 6.96, 2.24], [3.61, 6.65, 6.98], [9.71, 4.69, 9.4], [7.63, 6.99, 0.54], [10.3, 7.53, 9.22], [0.68, 5.61, 7.28], [8.15, 1.75, 2.42], [6.84, 2.48, 6.42], [7.98, 7.44, 5.25], [0.35, 1.33, 3.76], [4.66, 2.83, 0.43], [6.15, 9.29, 8.66], [1.38, 6.6, 5.2], [6.61, 10.03, 5.24], [2.96, 7.8, 1.46], [7.01, 6.03, 2.62], [8.59, 1.59, 5.12], [8.54, 4.59, 3.79], [0.46, 4.33, 4.16], [6.45, 4.92, 0.02], [4.37, 0.83, 7.21], [2.95, 3.86, 2.95], [2.26, 2.71, 7.31], [3.12, 9.2, 8.39], [3.06, 1.43, 9.14]]}}, "density": {"method": "The volume that VASP's r²SCAN+rVV10 gave after the learned potential's quench.", "known_error": "It was 4% from the measured density (root mean square) in 45 oxide glasses and dense films.", "g_per_cm3": 2.71}, "thermal_conductivity": {"method": "Calculated by the harmonic theory of Allen and Feldman, in r²SCAN+rVV10 without spin, by our plane-wave PAW DFT code. That relaxed the cell's atoms again at its volume, to 0.003 eV/Å, and found its force constants by perturbation theory, at 500 eV and Γ. They were interpolated to 4×4×4 wavevectors, with the long-ranged forces of the Born charges. A mode's diffusivity sums its couplings to the others by the heat flux, and we gave that sum's delta function a Gaussian's standard deviation of 1.3 meV, which is four spacings of the lower half of the modes. The modes have Bose–Einstein statistics, and the structure is frozen at every temperature. Anharmonicity, the long free paths of sound waves, any electrons' heat and a film's interfaces are left out.", "known_error": "It usually reads low, and it failed its check on films. For about 55 bulk oxide glasses at room temperature, it gave a median 0.8 of the measured value, and 0.65 to 1.1 for eight in ten. About a quarter of those were measured as diffusivities, which we multiplied by our own heat capacities. For 19 oxide and nitride films the median was 0.8 too, but that range was 0.5 to 1.6, and it predicted the changes between one laboratory's films no better than assuming none. In–Zn and In–Ga–Zn oxides read 0.45 to 0.75, and no oxide of Hf or Zr could be checked. Other temperatures are nearly unchecked, and the cold values can be much lower still, as Si₃N₄'s was at 100 K.", "at_300_k_w_per_m_k": 0.798, "along_x_y_and_z_at_300_k_w_per_m_k": [0.884, 0.724, 0.785], "by_temperature_w_per_m_k": {"100 K": 0.441, "150 K": 0.597, "200 K": 0.693, "250 K": 0.755, "300 K": 0.798, "400 K": 0.853, "500 K": 0.885, "600 K": 0.906}}, "dielectric_response": {"method": "Perturbation theory in r²SCAN+rVV10 by our DFT code, on a shifted 2×2×2 mesh, with the ions' part from the harmonic modes at Γ. One soft mode can dominate that part in a cell.", "known_error": "These weren't themselves checked against measurements. In 356 oxide cells both constants were a median 2% above those of a method in VASP, whose static constant erred by about 25% against measured oxides. That one was 1.6 to 1.8 times too high for five of nine films with much La or Zr, and only 0.4 to 0.6 of the four highest measured constants, those of Nb₂O₅, SrTa₂O₆, LaLuO₃ and a bismuth borate.", "electronic_dielectric_constant": 2.67, "static_dielectric_constant": 8.18, "mean_born_charges_e": {"Al": 2.64, "B": 2.03, "Ca": 2.34, "O": -1.75}}, "run_times": ["r²SCAN+rVV10 relaxation, perturbation theory with a field and Allen–Feldman sums in our DFT code (102 atoms): 449 s on 16 vCPUs (AMD EPYC)."]}